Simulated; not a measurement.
{"formula": "MgFeIr4Ga2", "space_group": "P4/mmm", "property": "optical response and colour of a metal", "method": {"name": "r²SCAN", "program": "dft", "known_error": "In our tests on 21 metals, its reflectance near 633 nm missed the measured one by 4 percentage points in the median, but by 19 to 28 in copper, TiN and AuAl₂, and in an earlier test by 38 in VN."}, "notes": ["The spectrum is that of independent particles, without local fields or spin–orbit coupling. The free electrons' damping isn't calculated, but taken as 0.1 eV. The transitions between bands are smeared by 0.1 eV, and their lifetimes, which would smooth peaks and dips, are left out.", "A reflectance is a flat surface's at normal incidence, and the colour is that of its mirror reflection in daylight. They and ε are means over polarisations. The film is free-standing and has that mean ε, and the sunlight is AM1.5G. The sphere is far smaller than the wavelength, and a value for a range is a mean over photon energy.", "These are the figures of the magnetic order that is given, and can change much with that order. The plasma energy and colour can be far off if the moments are false.", "The lowest plasmon is taken as the first energy at which ε₁ rises through zero with an ε₂ under 2, or under 5 if that zero is sharp. The strongest peak of energy loss can lie far higher. Over 8 eV ε₁ often grazes zero, so the plasmon can be many eV wide, and another zero could have counted. Its energy hasn't been tested against measurement.", "The remaining notes are on the crystal's structure and ground state.", "r²SCAN can give a metal moments that are too large, or that the real one lacks, and can choose the wrong order."], "values": {"unscreened_plasma_energy_of_free_electrons_eV": 4.59, "least_unscreened_plasma_energy_over_polarisations_eV": 4.03, "polarisation_of_plasmon_and_onset": "across c", "lowest_plasmon_eV": 20.14, "interband_onset_eV": null, "reflectance_percent": {"450 nm": 51, "550 nm": 51, "633 nm": 50, "650 nm": 51}, "permittivity_at_633_nm": {"ε1": 7.9, "ε2": 21}, "interband_ε2": {"0.5 eV": 8.9, "0.75 eV": 16, "1 eV": 21, "1.25 eV": 22, "1.5 eV": 23, "2 eV": 21, "3 eV": 19, "5 eV": 7.2}, "colour_CIELAB": {"L*": 77, "a*": -1, "b*": -1, "C*": 1}, "sunlight_absorbed_by_an_opaque_piece_percent": 47, "daylight_through_a_10_nm_film_percent": 20, "width_of_hyperbolic_range_eV": 0.0, "absorption_of_a_small_sphere_in_water_um2_per_um3": {"400 to 700 nm": 11, "700 to 1350 nm": 4.9}, "mean_interband_ε2_from_800_to_2500_nm": 19}, "structure": {"cell": {"a": 4.276, "c": 6.046}, "sites": [["Mg", "1a", 0, 0, 0], ["Fe", "1d", 0.5, 0.5, 0.5], ["Ir", "4i", 0, 0.5, 0.257], ["Ga", "1b", 0, 0, 0.5], ["Ga", "1c", 0.5, 0.5, 0]], "relaxed_in": "r²SCAN", "starting_structure": "a calculated one from the Open Quantum Materials Database"}, "ground_state": {"method": "r²SCAN", "program": "dft", "energy_above_hull_meV_per_atom": 0, "magnetic_order": "ferromagnetic"}, "notes_on_the_results": {"notes": ["The free electrons' plasma energy is 4.59 eV (4.8 across c and 4.0 along c). The plasmon is given for light polarised across c, where the crystal conducts best. That polarisation's ε₁ first rises through zero at 0.96 eV, but with an ε₂ of 20 that is too damped to count as a plasmon. The lowest zero that is sharp, or has little loss, is the plasmon at 20.14 eV.", "Up to 8 eV, the mean ε₂ of the transitions between bands has local peaks of 23 at 1.5 eV and 8.2 at 6.3 eV. For light polarised across c, the ε₂ of the transitions between bands is already over 1 at 0.3 eV, the lowest energy that is looked at, so no onset is given. A clear window, in which it stays under 1 just above the plasmon, is looked for only where the plasmon lies under 5 eV.", "At 633 nm, depending on the polarisation, it reflects 49% across c and 52% along c, a contrast of 3 points.", "The absorption of a small sphere of it in water has no strong, clear peak between 0.5 and 5 eV, but rises to 67 μm² per μm³ by 5 eV. The sphere's plasmon needs ε₁ near −3.5 and a small ε₂.", "From 6.67 eV to 7.11 eV, ε₁ is negative for one polarisation and positive for another, and that is the widest of several such stretches. But to count as hyperbolic it has to be larger in size than ε₂ in both, and no such range is 0.05 eV wide. Within that stretch it comes nearest at 6.91 eV, where ε is −0.35 + 6.6i across c and 0.35 + 6.6i along c."]}, "run_times": {"this_property": ["r²SCAN single point with independent-particle optics (8 atoms, 768 k-points, 384-point k-mesh for the optics, 123 bands, k·p interpolation between the k-points, spin-polarised): 2.5 min on 4 vCPUs (AMD EPYC)."]}}